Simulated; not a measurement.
{"formula": "V2Si2O7", "space_group": "P-1", "property": "band gap", "method": {"name": "HSE06, without phonons or spin–orbit coupling", "program": "dft", "known_error": "In our tests on seven magnetic oxides of Ti or V, HSE06's gap was 0.9 to 2.2 eV wider than the measured one."}, "notes": ["Whether the gap is direct is judged in the zone of the magnetic cell, which is twice as large as the crystal's primitive cell and folds its bands.", "Excitations within a partly filled d shell can absorb light far below this gap.", "The remaining notes are on the crystal's structure and ground state.", "r²SCAN+U can choose the wrong magnetic order, or give one to a crystal that really has none."], "caution": "The crystal's structure or ground state is in some doubt; see the notes after the results.", "structure": {"cell": {"a": 4.639, "b": 5.111, "c": 5.321, "alpha": 105.66, "beta": 96.43, "gamma": 97.99}, "sites": [["V", "2i", 0.4905, 0.3237, 0.6915], ["Si", "2i", 0.095, 0.7725, 0.7707], ["O", "1a", 0, 0, 0], ["O", "2i", 0.2252, 0.4027, 0.3923], ["O", "2i", 0.2888, 0.9321, 0.6032], ["O", "2i", 0.29, 0.592, 0.9131]], "relaxed_in": "r²SCAN+U (U = 1 eV on V)", "starting_structure": "a calculated one from the Alexandria database"}, "values": {"band_gap_eV": 3.24, "gap_type": "indirect, but nearly direct", "least_direct_gap_eV": 3.26, "sizes_of_the_largest_moments_within_atomic_spheres_μB": {"V": 1.55}}, "ground_state": {"method": "r²SCAN+U", "program": "dft", "energy_above_hull_meV_per_atom": 44, "band_gap_eV": 1.67, "magnetic_order": "antiferromagnetic"}, "notes_on_the_results": {"notes": ["The remaining notes are on the crystal's structure and ground state.", "Learned potentials relaxed some other structures of this formula and put them higher, and DFT didn't calculate them, so one may still be lower."]}, "run_times": {"this_property": ["HSE06 single point with band energies (22 atoms, 32 k-points, bands at 1 k-point, spin-polarised): 4.0 min on 16 vCPUs (AMD EPYC)."]}}